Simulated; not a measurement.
{"formula": "Ce2Si2O7", "space_group": "P2_1/c", "property": "magnetic ordering temperature, exchange couplings and magnons", "method": {"name": "r²SCAN+U (U = 1 eV on Ce) fit to collinear orders' energies, with a classical Monte Carlo", "program": "The DFT code and UppASD 6.0.2", "known_error": "Our tests had too few crystals with such spins to give its error."}, "notes": ["These values belong to the calculated collinear order, which may well not be the real one, and another order would have others.", "The couplings are from the energies of collinear orders, with the relaxed crystal held. 22 runs were made, in cells of up to 88 atoms. The k-meshes have 10 to 20 points.", "The Curie–Weiss temperature is much rougher than an ordering temperature, and can have the wrong sign where couplings compete.", "With the same couplings, quantum spins S would have mean-field and Curie–Weiss temperatures (S + 1)/S times as large as these classical ones.", "With a U the couplings and magnons may still be too strong. Classical spins order too low, which can hide that in the temperature.", "An element's sites are numbered as they come in the structure.", "The remaining notes are on the crystal's structure and ground state.", "A real form can lie above another if it is made at high pressure or temperature. DFT can also misrank two forms, as r²SCAN puts rutile above anatase, and hcp Co above bcc.", "In our tests on UO₂, CeO₂ and CeF₃, the gap in r²SCAN+U was about 1 to 3 eV too narrow (against the measured gaps in Chen and Kaltsoyannis, J. Phys. Chem. C 126, 11426, 2022; Lukens et al., Chemical Science, 2023; and Itoh et al., Journal of Luminescence, 2009).", "r²SCAN+U can choose the wrong magnetic order, or give one to a crystal that really has none."], "caution": "The crystal's structure or ground state is in some doubt; see the notes after the results.", "structure": {"cell": {"a": 5.443, "b": 8.719, "c": 14.157, "beta": 112.32}, "sites": [["Ce", "4e", 0.014, 0.1933, 0.2671], ["Ce", "4e", 0.3319, 0.1073, 0.5895], ["Si", "4e", 0.2532, 0.747, 0.0258], ["Si", "4e", 0.4485, 0.5049, 0.6796], ["O", "4e", 0.0847, 0.6451, 0.079], ["O", "4e", 0.0694, 0.7416, 0.9058], ["O", "4e", 0.2665, 0.0861, 0.7591], ["O", "4e", 0.2691, 0.5269, 0.7488], ["O", "4e", 0.2968, 0.5776, 0.5667], ["O", "4e", 0.4667, 0.156, 0.4465], ["O", "4e", 0.4766, 0.6725, 0.327]], "relaxed_in": "r²SCAN+U (U = 1 eV on Ce)", "starting_structure": "a measured one from the Crystallography Open Database"}, "values": {"curie_temperature_K": null}, "ground_state": {"method": "r²SCAN+U", "program": "dft", "energy_above_hull_meV_per_atom": 6, "magnetic_order": "ferromagnetic", "kind_of_order_is_decided_in_this_method": false}, "notes_on_the_results": {"notes": ["Because of the f moments of Ce, none of the figures below is given as a value.", "They are fitted to E = −Σ J e·e over pairs of unit vectors, so a positive J favours parallel spins. There are 16 couplings, out to 7.0 Å, which take in those of longer bonds. Of the couplings, 8 are too small to tell from none, and taken as none. The fit has no separate term for 2 bonds within that reach, the shortest at 6.93 Å, so their couplings are either missing or taken in by others. The fit misses the energies by 0.00 meV per spin, where those energies span 0.17 meV per spin. The spins are Ce1 1.0 and Ce2 1.0 μB, by the orders' net moments. Spin–orbit coupling is left out, and the functional describes the f moments of Ce badly, so what follows may be far from the truth.", "The chief couplings in meV, each with the first atom's number of such neighbours: Ce1–Ce2 +0.03 (1 at 3.95 Å), +0.01 (1 at 4.01 Å), +0.04 (1 at 4.26 Å), +0.02 (1 at 4.29 Å); Ce2–Ce2 +0.14 (1 at 4.00 Å), +0.02 (1 at 4.10 Å); Ce1–Ce1 +0.01 (2 at 4.38 Å), +0.01 (2 at 6.96 Å).", "All of one atom's couplings add up to: Ce1 +0.14, Ce2 +0.26 meV.", "In the model this order is stable against every small turn, so no spiral, canting or other order lies lower.", "In a classical Monte Carlo (UppASD) it orders at 0.46 K, against 0.83 K in mean field. The Curie–Weiss temperature is +0.77 K for these classical spins.", "Magnons, by UppASD's linear spin-wave theory without anisotropy: their band is 0.86 meV wide, and the stiffness D of ħω = Dq² is 0.95 meV Å², the geometric mean of three principal values that run from 0.74 to 1.4. That is an exchange stiffness A of 0.00 pJ/m.", "The remaining notes are on the crystal's structure and ground state.", "The crystal lies 6 meV per atom above another structure of this formula, in space group P4_1.", "The magnetic order is undecided, since the lowest states are too close to rank with confidence."]}, "run_times": {"this_property": ["r²SCAN+U single point, 22 runs (spin-polarised): from 70 s (44 atoms, 20 k-points) to 5.1 min (88 atoms, 12 k-points) on 16 vCPUs (AMD EPYC), summing to 63 min.", "UppASD, classical Heisenberg Monte Carlo temperature scan with the model's ground state and spin waves (8 spins and 28 couplings per cell, supercells of some thousands of spins): 29 s on 16 vCPUs (AMD EPYC).", "Together these used 17 vCPU-hours."]}}